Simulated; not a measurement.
{"formula": "MgHg2CdTe4", "space_group": "I-42m", "property": "infrared spectrum", "method": {"name": "r²SCAN+rVV10, from the harmonic vibrations at Γ and the Born charges, with the response to a field in r²SCAN", "program": "dft", "known_error": "In our tests of r²SCAN on 200 measured infrared and Raman lines of 41 crystals, half of the frequencies were within 1.6% and nine in ten within 7%, soft ones worst, but no intensity was compared with a measurement."}, "notes": ["By symmetry, the optical modes are 2A1 + 2B1, seen in Raman spectra alone; 4B2 + 6E, seen in both Raman and infrared spectra; and A2, seen in neither.", "Only a few kinds of bond are examined in naming a mode's motion, so it may also stretch others.", "The lines are at their harmonic, transverse frequencies. Stability away from Γ wasn't calculated. Intensities are areas, averaged over directions and for a mole of the formula as it's written. A relative one has the largest as 100, and is null where symmetry forbids the line. Brackets give the direction of the field that is absorbed. Only the main shares of the kinetic energy are given.", "The remaining notes are on the crystal's structure and ground state.", "The ground state's two gaps alone don't show whether spin–orbit coupling has inverted the bands.", "Without spin–orbit coupling, a narrow gap in r²SCAN+rVV10 of a compound of Sb, Te, Hg or Tl can be too wide as well as too narrow.", "With spin–orbit coupling a gap in r²SCAN+rVV10 is usually too narrow, unless the bands are inverted, so it needn't be nearer the real one than the gap without."], "caution": "Some of these results are doubtful; see the notes after them.", "values": {"infrared_active_lines": 10, "strongest_line_cm-1": 248, "its_intensity_km_per_mol": 360, "total_intensity_km_per_mol": 1334, "highest_polar_longitudinal_frequency_cm-1": 260, "lines": [{"frequency_cm-1": 21, "symmetry": "B1", "relative_intensity": null, "raman_active": true, "kinetic_energy": "Hg 82%, Te 18%"}, {"frequency_cm-1": 23, "symmetry": "E (⊥ c)", "relative_intensity": 4, "raman_active": true, "kinetic_energy": "Te 38%, Hg 35%, Cd 24%"}, {"frequency_cm-1": 40, "symmetry": "E (⊥ c)", "relative_intensity": 2, "raman_active": true, "kinetic_energy": "Hg 63%, Te 30%"}, {"frequency_cm-1": 51, "symmetry": "B2 (∥ c)", "relative_intensity": 1, "raman_active": true, "kinetic_energy": "Te 49%, Cd 42%"}, {"frequency_cm-1": 102, "symmetry": "B2 (∥ c)", "relative_intensity": 38, "raman_active": true, "kinetic_energy": "Hg 60%, Te 36%"}, {"frequency_cm-1": 109, "symmetry": "E (⊥ c)", "relative_intensity": 30, "raman_active": true, "kinetic_energy": "Te 40%, Hg 36%, Cd 22%"}, {"frequency_cm-1": 120, "symmetry": "A2", "relative_intensity": null, "raman_active": false, "kinetic_energy": "Te 100%"}, {"frequency_cm-1": 121, "symmetry": "E (⊥ c)", "relative_intensity": 91, "raman_active": true, "kinetic_energy": "Te 73%, Hg 26%"}, {"frequency_cm-1": 121, "symmetry": "A1", "relative_intensity": null, "raman_active": true, "kinetic_energy": "Te 100%"}, {"frequency_cm-1": 128, "symmetry": "A1", "relative_intensity": null, "raman_active": true, "kinetic_energy": "Te 100%"}, {"frequency_cm-1": 141, "symmetry": "B1", "relative_intensity": null, "raman_active": true, "kinetic_energy": "Te 82%, Hg 18%"}, {"frequency_cm-1": 144, "symmetry": "B2 (∥ c)", "relative_intensity": 29, "raman_active": true, "kinetic_energy": "Te 54%, Cd 45%", "motion": "stretches Cd–Te"}, {"frequency_cm-1": 146, "symmetry": "E (⊥ c)", "relative_intensity": 14, "raman_active": true, "kinetic_energy": "Te 59%, Cd 40%", "motion": "stretches Cd–Te"}, {"frequency_cm-1": 248, "symmetry": "E (⊥ c)", "relative_intensity": 100, "raman_active": true, "kinetic_energy": "Mg 88%", "motion": "stretches Mg–Te"}, {"frequency_cm-1": 250, "symmetry": "B2 (∥ c)", "relative_intensity": 61, "raman_active": true, "kinetic_energy": "Mg 87%", "motion": "stretches Mg–Te"}]}, "structure": {"cell": {"a": 6.513, "c": 12.954}, "sites": [["Mg", "2a", 0, 0, 0], ["Hg", "4d", 0, 0.5, 0.25], ["Cd", "2b", 0, 0, 0.5], ["Te", "8i", 0.2475, 0.2475, 0.1231]], "relaxed_in": "r²SCAN+rVV10", "starting_structure": "a calculated one from the Alexandria database"}, "ground_state": {"method": "r²SCAN+rVV10", "program": "dft", "energy_above_hull_meV_per_atom": 11, "magnetic_order": "none"}, "notes_on_the_results": {"notes": ["The second strongest line, at 121 cm⁻¹, is 91% as strong as the strongest, so a small error could make them change places.", "The Born charges, as means over directions and each element's atoms, are 1.90 for Mg, 2.78 for Hg, 2.23 for Cd and −2.42 for Te.", "Spin–orbit coupling may invert the bands, and these values, which leave it out, could then be far off."]}, "run_times": {"this_property": ["r²SCAN+rVV10 finite-difference Γ-point phonons with their ground state (8 atoms, 147 k-points): 59 s on 16 vCPUs (AMD EPYC).", "r²SCAN DFPT permittivity and Born charges with their ground state (8 atoms, 147 k-points, further k-points of its own for the field's response): 44 s on 16 vCPUs (AMD EPYC).", "Together these used 27 vCPU-minutes."]}}